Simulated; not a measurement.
{"formula": "Nb2N3", "space_group": "Pnma", "property": "orbital make-up of the electronic states", "method": {"name": "r²SCAN, with Löwdin's projections of the states", "program": "our DFT code", "known_error": "In our tests on 61 crystals, our DFT code and VASP agreed within 0.05 eV on a centre and 1 point on a share nine times in ten, but another choice of orbitals often changes a share by 10 to 60% of itself, and typically moves a centre by 0.1 eV, or by 0.3 for an early metal's d and 0.7 for a metal's p."}, "notes": ["Our DFT code projects the states on free atoms' orbitals, made orthogonal by Löwdin's method, and our own script averages over energy, so counts and shares are approximate.", "A shell's centre is the mean energy of the middle 80% of its filled states, over all its element's atoms, and its marks are the means around their 10% and 90% points. Its count includes its share of the bonds, so a formally empty shell has one too.", "What a shell has below the lowest energy that is counted, as in the 2s bands of N, O and F, is left out, so its count can be short.", "Energies are from the Fermi level, and states are counted down to −12 eV. A shell may have gaps between its marks, so its centre is a mean and needn't be a level. Weight in a distant band can pull a mark far out, and the centre too.", "Densities of states are of both spins, and are converged to about 5%, except beside narrow peaks and in dips. Those at the Fermi level are averaged over about 0.1 eV, so beside a steep edge they take in its tail.", "The rest of the states lies in shells that aren't named, such as most elements' outer s, or in no orbital, as between the atoms. Most metals' empty p shells aren't projected on, so their neighbours' counts and shares take in part of that weight."], "structure": {"cell": {"a": 8.23, "b": 2.989, "c": 8.126}, "sites": [["Nb", "4c", 0.0215, 0.25, 0.1867], ["Nb", "4c", 0.1938, 0.25, 0.5045], ["N", "4c", 0.1213, 0.25, 0.9526], ["N", "4c", 0.2788, 0.25, 0.2013], ["N", "4c", 0.4537, 0.25, 0.8735]], "relaxed_in": "r²SCAN", "starting_structure": "a calculated one from the Open Quantum Materials Database"}, "values": {"filled_shells": {"Nb 4d": {"electrons_per_atom": 3.0, "centre_eV": -4.67, "lower_mark_eV": -7.1, "upper_mark_eV": -1.4}, "N 2p": {"electrons_per_atom": 4.0, "centre_eV": -4.41, "lower_mark_eV": -7.0, "upper_mark_eV": -2.0}}, "states_at_the_fermi_level_per_eV_per_atom": 0.24, "mean_states_per_eV_per_atom_in_ranges_from_the_fermi_level": {"−1.5 to 0 eV": 0.15, "−0.3 to 0 eV": 0.23, "0 to 0.3 eV": 0.34, "0 to 1.5 eV": 0.23}, "shares_at_the_fermi_level_percent": {"Nb 4d": 66, "N 2p": 29, "the rest": 5}, "states_at_the_fermi_level_per_eV_per_atom_of_its_element": {"Nb 4d": 0.39, "N 2p": 0.11}}, "ground_state": {"method": "r²SCAN", "program": "our DFT code", "energy_above_hull_meV_per_atom": 13, "magnetic_order": "none"}, "notes_on_the_results": {"notes": ["Within 1.5 eV of the Fermi level the density of states, per eV and atom and averaged over about 0.1 eV, is highest (0.47) at +0.30 eV. It stays above half of that from −0.03 to +0.47 eV. Within 1.5 eV of the Fermi level it is lowest (0.067) at +0.75 eV."]}, "run_times": {"this_property": ["Our DFT code, r²SCAN single point with density of states (20 atoms, 300 k-points, 1,408-point k-mesh for the density of states): 42 s on 16 vCPUs (AMD EPYC)."]}}